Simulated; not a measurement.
{"material": "amorphous La₀.₈Y₀.₂O₁.₅ on 4H-SiC", "family": "amorphous insulators on GaN and silicon carbide", "design": {"channel": "4H-SiC", "host": "La", "guest": "Y", "share": 0.2, "nitrogen": 0}, "what": "one cell of amorphous La₀.₈Y₀.₂O₁.₅", "formula": "La29Y7O54", "method": "Quenched from the melt with the learned potential PET-MAD, which also gave the vibrations, and relaxed with its cell in r²SCAN (our DFT code). The gap with vibrations is from one snapshot, so its difference from the gap at rest is noisy. A gap is at Γ. It passes over one filled level for every 20 anions, and up to as many empty ones that are spread over fewer than ten atoms. The optical permittivity is from r²SCAN in VASP.", "check_against_measurements": {"summary": "Barriers for holes were compared with 18 photoemission values from three groups, mostly of simple oxides on GaN. A change of insulator within one group's values was 0.63 eV off, against 1.03 eV for predicting no change, but among the metal oxides alone it was hardly better than predicting no change. Barriers for electrons failed the same check (1.6 eV off, no better than no change), and oxynitrides, the interface's own dipole and the other properties are unchecked.", "properties": {"barrier for holes": {"bar": "missed, with an error in a change of 0.63 eV, where 0.5 was allowed and predicting no change gives 1.03", "least_change_taken_as_resolved": "0.65 eV"}}, "failed": {"barrier for electrons": "an error in a change of 1.63 eV, against a bar of 0.50 and 1.60 for predicting no change"}}, "known_limit": "Against 12 measured cases on GaN and SiC, ten of this method's conduction edges were within about 0.8 eV, as often high as low. MgO's was about 3 eV too low, and that of an oxide of Al and Ti 1.5 eV too high. So a change in the barrier for electrons between insulators was no better than predicting none.", "caveats": ["By our own rule, a cell is partly crystallised if its cations' strongest Bragg peak is over half a perfect crystal's. Glassy ones have 0.15 to 0.4 of it, and some lie between.", "The hybrid's gaps of these glasses can miss those of real films by about 2 eV either way. Silica's is 9.9 eV against a measured 8.9 (Afanas'ev and Stesmans, 2000), and MgO's barriers on GaN are 2.3 eV for holes and 0.1 for electrons, against a measured 1.2 and 2.8 (Supardan and colleagues, 2019)."], "quench_ps": 13.8, "partly_crystallised": false, "density_g_cm3": 5.965, "optical_permittivity_zz": 4.275, "gap_ev": {"r2scan": 3.865, "hse06": 4.832, "dielectric_dependent_pbe0": 5.429, "dielectric_dependent_pbe0_with_vibrations": 5.197}, "cations": {"La": {"anions_around": 6.276, "median_bond_angstrom": 2.455}, "Y": {"anions_around": 6.0, "median_bond_angstrom": 2.284}}, "largest_force_left_ev_angstrom": 0.02, "structure_from_learned_potential": {"lattice_angstrom": [[11.446, 0.0, 0.0], [0.0, 11.446, 0.0], [0.0, 0.0, 11.446]], "sites_fractional": [["La", 0.681, 0.9876, 0.0655], ["O", 0.7309, 0.1391, 0.2046], ["O", 0.0644, 0.7285, 0.7], ["La", 0.8668, 0.0323, 0.332], ["Y", 0.4533, 0.9777, 0.58], ["O", 0.7642, 0.725, 0.0162], ["La", 0.5318, 0.2791, 0.0489], ["O", 0.1123, 0.3496, 0.5457], ["O", 0.3151, 0.2268, 0.3179], ["O", 0.3978, 0.4585, 0.4878], ["O", 0.1566, 0.4513, 0.8537], ["La", 0.0296, 0.4613, 0.0206], ["O", 0.8959, 0.9592, 0.0534], ["O", 0.6316, 0.6025, 0.7774], ["La", 0.8006, 0.3102, 0.8393], ["La", 0.1429, 0.2216, 0.1883], ["O", 0.7752, 0.7849, 0.4974], ["La", 0.5408, 0.1335, 0.3276], ["La", 0.6544, 0.5567, 0.9799], ["O", 0.5945, 0.9772, 0.7139], ["O", 0.7359, 0.9003, 0.2483], ["La", 0.9792, 0.4292, 0.396], ["O", 0.5096, 0.8796, 0.0132], ["O", 0.0776, 0.0451, 0.2669], ["O", 0.6568, 0.1607, 0.9302], ["O", 0.8846, 0.2369, 0.4123], ["O", 0.9509, 0.9855, 0.5346], ["La", 0.2456, 0.9695, 0.365], ["La", 0.995, 0.7833, 0.5046], ["La", 0.3088, 0.2714, 0.5308], ["La", 0.334, 0.5293, 0.9276], ["Y", 0.7892, 0.3207, 0.21], ["O", 0.8862, 0.3546, 0.6503], ["O", 0.1977, 0.7879, 0.45], ["La", 0.5021, 0.4613, 0.6904], ["O", 0.5051, 0.7855, 0.5578], ["O", 0.4897, 0.0917, 0.1374], ["La", 0.5968, 0.522, 0.3464], ["La", 0.7128, 0.2817, 0.5305], ["La", 0.3474, 0.6628, 0.5203], ["O", 0.4955, 0.169, 0.548], ["O", 0.7394, 0.375, 0.0347], ["O", 0.9778, 0.3396, 0.1863], ["La", 0.3505, 0.998, 0.0136], ["O", 0.0865, 0.8964, 0.907], ["O", 0.3457, 0.3054, 0.7277], ["O", 0.852, 0.1162, 0.7328], ["O", 0.2851, 0.6059, 0.1055], ["La", 0.7692, 0.6299, 0.6345], ["La", 0.1596, 0.6848, 0.2444], ["Y", 0.0693, 0.9171, 0.1148], ["O", 0.802, 0.8081, 0.7466], ["O", 0.2651, 0.8628, 0.1671], ["O", 0.1415, 0.4938, 0.2988], ["O", 0.2656, 0.0341, 0.5545], ["O", 0.9072, 0.5351, 0.8494], ["La", 0.8271, 0.7166, 0.2034], ["Y", 0.2159, 0.2581, 0.8736], ["La", 0.0008, 0.1804, 0.6001], ["La", 0.1783, 0.9156, 0.7242], ["O", 0.3773, 0.6278, 0.7327], ["O", 0.7996, 0.5121, 0.2815], ["O", 0.0157, 0.6774, 0.0826], ["O", 0.123, 0.1179, 0.7624], ["O", 0.6568, 0.4865, 0.5411], ["O", 0.6407, 0.3053, 0.7159], ["O", 0.1509, 0.0916, 0.0355], ["O", 0.3826, 0.1768, 0.9318], ["O", 0.9932, 0.8173, 0.2876], ["La", 0.9731, 0.0785, 0.9044], ["La", 0.516, 0.1609, 0.777], ["La", 0.332, 0.4438, 0.2497], ["Y", 0.4396, 0.7293, 0.1458], ["O", 0.3657, 0.9283, 0.7785], ["O", 0.6898, 0.0276, 0.4623], ["O", 0.6343, 0.3197, 0.3408], ["O", 0.9968, 0.2784, 0.9238], ["O", 0.5123, 0.4648, 0.1575], ["O", 0.9515, 0.5845, 0.5223], ["La", 0.9328, 0.747, 0.8906], ["La", 0.5189, 0.7839, 0.8065], ["O", 0.6046, 0.7059, 0.2547], ["La", 0.0454, 0.5008, 0.6944], ["O", 0.3744, 0.6416, 0.3188], ["Y", 0.7709, 0.9601, 0.6365], ["Y", 0.622, 0.8428, 0.3952], ["O", 0.4825, 0.6597, 0.9732], ["O", 0.4522, 0.9526, 0.3836], ["O", 0.2361, 0.3572, 0.06], ["O", 0.505, 0.4147, 0.9008]]}, "structure_after_r2scan": {"lattice_angstrom": [[11.55, -0.081, 0.107], [-0.081, 11.806, 0.211], [0.107, 0.211, 11.263]], "sites_fractional": [["La", 0.6755, 0.9973, 0.0693], ["O", 0.7162, 0.1335, 0.2198], ["O", 0.0972, 0.7785, 0.6941], ["La", 0.8561, 0.0205, 0.3254], ["Y", 0.4624, 0.9807, 0.5858], ["O", 0.7883, 0.7475, 0.988], ["La", 0.5252, 0.2897, 0.0588], ["O", 0.1103, 0.3292, 0.5343], ["O", 0.3209, 0.2412, 0.3258], ["O", 0.3773, 0.4687, 0.4897], ["O", 0.165, 0.4569, 0.856], ["La", 0.0234, 0.4551, 0.0226], ["O", 0.8913, 0.0196, 0.0908], ["O", 0.6343, 0.6081, 0.7666], ["La", 0.7865, 0.3147, 0.8446], ["La", 0.1501, 0.2239, 0.1982], ["O", 0.7332, 0.6948, 0.427], ["La", 0.5366, 0.1333, 0.3307], ["La", 0.6662, 0.5674, 0.9737], ["O", 0.6017, 0.9718, 0.7296], ["O", 0.7101, 0.8826, 0.2427], ["La", 0.978, 0.4333, 0.3957], ["O", 0.5098, 0.8804, 0.0253], ["O", 0.0826, 0.0529, 0.2821], ["O", 0.6566, 0.1672, 0.9368], ["O", 0.8728, 0.2284, 0.4091], ["O", 0.9396, 0.9807, 0.5245], ["La", 0.2468, 0.9578, 0.3666], ["La", 0.0035, 0.7827, 0.5207], ["La", 0.3029, 0.2545, 0.5424], ["La", 0.3357, 0.5313, 0.9506], ["Y", 0.7927, 0.3081, 0.2179], ["O", 0.8755, 0.3498, 0.6387], ["O", 0.1975, 0.7728, 0.4277], ["La", 0.4935, 0.4601, 0.6955], ["O", 0.4966, 0.7961, 0.5795], ["O", 0.4864, 0.0911, 0.1415], ["La", 0.6144, 0.5227, 0.3365], ["La", 0.7019, 0.2822, 0.5319], ["La", 0.3484, 0.6676, 0.526], ["O", 0.5019, 0.1658, 0.553], ["O", 0.737, 0.3798, 0.0415], ["O", 0.9834, 0.3301, 0.1893], ["La", 0.3558, 0.0003, 0.0228], ["O", 0.0547, 0.9125, 0.9177], ["O", 0.3488, 0.3013, 0.7295], ["O", 0.8478, 0.11, 0.7323], ["O", 0.3073, 0.6229, 0.1343], ["La", 0.7702, 0.6072, 0.6147], ["La", 0.146, 0.6947, 0.2223], ["Y", 0.0616, 0.9462, 0.1205], ["O", 0.84, 0.7895, 0.6815], ["O", 0.2424, 0.883, 0.1657], ["O", 0.1342, 0.5112, 0.2977], ["O", 0.2719, 0.0324, 0.5578], ["O", 0.9024, 0.5312, 0.8395], ["La", 0.8239, 0.7162, 0.1963], ["Y", 0.2201, 0.2623, 0.882], ["La", 0.987, 0.1722, 0.5845], ["La", 0.1842, 0.9468, 0.7405], ["O", 0.3784, 0.6252, 0.7352], ["O", 0.8167, 0.4916, 0.2858], ["O", 0.0139, 0.6522, 0.0687], ["O", 0.1209, 0.1398, 0.7569], ["O", 0.6444, 0.4707, 0.5405], ["O", 0.6296, 0.3044, 0.7236], ["O", 0.1509, 0.1106, 0.0297], ["O", 0.3833, 0.1835, 0.941], ["O", 0.9825, 0.8271, 0.2712], ["La", 0.9665, 0.0974, 0.9064], ["La", 0.5177, 0.1524, 0.7874], ["La", 0.3261, 0.4487, 0.2803], ["Y", 0.4703, 0.7266, 0.1424], ["O", 0.3719, 0.9455, 0.7934], ["O", 0.6824, 0.9892, 0.4741], ["O", 0.6327, 0.3178, 0.3371], ["O", 0.9887, 0.2946, 0.9], ["O", 0.4867, 0.4501, 0.1683], ["O", 0.9736, 0.5822, 0.5417], ["La", 0.9481, 0.7381, 0.8698], ["La", 0.5124, 0.7785, 0.7999], ["O", 0.6381, 0.646, 0.1643], ["La", 0.0401, 0.4584, 0.7002], ["O", 0.4689, 0.6884, 0.3464], ["Y", 0.7729, 0.9592, 0.6439], ["Y", 0.6026, 0.8244, 0.4012], ["O", 0.4884, 0.6595, 0.9675], ["O", 0.4479, 0.9563, 0.3898], ["O", 0.2326, 0.364, 0.0653], ["O", 0.5022, 0.4253, 0.9086]]}, "run_times": ["r²SCAN and HSE06 on the channel's crystal in our DFT code (8 atoms): 8 s on 16 vCPUs (Intel Xeon).", "melt, quench and vibrations of the glass with PET-MAD, 6 runs (90 atoms): 1,531 to 1,682 s each on 4 vCPUs (AMD EPYC).", "r²SCAN relaxation of the glass in our DFT code, 6 runs (90 atoms): 115 to 492 s each on 16 vCPUs (AMD EPYC).", "levels of the glass in our DFT code, once with HSE06 and twice with dielectric-dependent PBE0, 6 runs (90 atoms): 257 to 524 s each on 16 vCPUs (AMD EPYC, Intel Xeon).", "melt and quench of the insulator on the channel with PET-MAD, 10 runs (265 atoms): 1,105 to 1,538 s each on 16 vCPUs (AMD EPYC).", "r²SCAN relaxation of the stack in our DFT code, 10 runs (361 atoms): 191 to 703 s each on 16 vCPUs (AMD EPYC, Intel Xeon)."]}